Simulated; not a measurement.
{"formula": "MnCl2", "space_group": "R-3m", "property": "relaxed structure and ground state", "method": {"name": "r²SCAN+U+rVV10 (U = 1.7 eV on Mn)", "program": "dft", "in_general": "The crystal is relaxed with density functional theory in a plane-wave PAW code, using r²SCAN+U+rVV10, with spin. That is r²SCAN, a meta-GGA functional, with the nonlocal rVV10 term for dispersion forces and Dudarev's U of 1.4 eV on Ti, 1 eV on V, 1 eV on Cr, 1.7 eV on Mn, 2.5 eV on Fe, 2.3 eV on Co, 2.4 eV on Ni, 2.7 eV on Mo and 3 eV on W. DFT starts from a learned potential's guess (PET-MAD or PET-OMat) where that lies near the starting structure, and from the starting structure too where the guess goes far. A few collinear magnetic orders are tried wherever a moment survives, and the relaxation keeps the starting symmetry unless such an order, or an order of the orbitals, lowers it. All this is at 0 K, for perfectly ordered crystals, without zero-point energy or spin–orbit coupling. Each U acts on the metal's d orbitals, made orthogonal to its neighbours' orbitals. Shinagawa et al. fitted the values to oxides' enthalpies and cathodes' voltages (2026, arXiv:2611.35542), and we refitted V's and Fe's to measured enthalpies, since theirs act on other orbitals and are too strong on these. With a U the d electrons can settle in several states. So where a magnetic ion's electrons have a choice of orbitals, or a magnet has little or no gap, the DFT code searches for the lowest state within the cell. Where its orbitals have less symmetry than the crystal, the atoms are free to follow. Bonding puts some charge into orbitals that are formally empty, most often under 0.4 of an electron for each orbital and spin, but up to about 0.75 in those that point at the anions around trivalent or tetravalent Mn or Ni. So a d shell's printed occupations add up to more than its ion's count, by about 0.3 for a divalent ion in an oxide, 1 for a trivalent one, 2 for a tetravalent one, and 2 to 4.5 where it is formally empty.", "caveats": ["The reference energies of O₂, F₂, Cl₂ and each metal with a U, and most values of U, were fitted to measured formation enthalpies, which may have included this crystal's."]}, "structure": {"cell": {"a": 3.692, "c": 17.426}, "sites": [["Mn", "3a", 0, 0, 0], ["Cl", "6c", 0, 0, 0.2536]], "relaxed_in": "r²SCAN+U+rVV10 (U = 1.7 eV on Mn)", "starting_structure": "a calculated one from the Alexandria database", "before_relaxation": {"space_group": "R-3m", "cell": {"a": 3.71, "c": 19.604}, "sites": [["Mn", "3a", 0, 0, 0], ["Cl", "6c", 0, 0, 0.263]]}}, "values": {"volume_Å3_per_atom": 22.86, "density_g_per_cm3": 3.05, "formation_energy_eV_per_atom": -1.635, "band_gap_eV": 3.92, "least_direct_gap_eV": 4.03, "magnetic_order": "antiferromagnetic", "net_spin_moment_μB_per_formula_unit": 0.0, "largest_atomic_spin_moment_μB": 4.5}, "notes_on_the_results": {"notes": ["Relaxed MnCl₂: space group R-3m, 3 atoms in the primitive cell, 22.86 Å³ per atom, 3.05 g/cm³", "Neighbours: Mn has 6 Cl at 2.54 Å [MnCl₆ octahedron, angles 87 to 93°]. Cl has 3 Mn at 2.54 Å. The shortest Mn–Mn distance is 3.69 Å.", "The strongest bonds, judged by their lengths, form layers, and the shortest contact between those is Cl–Cl at 3.70 Å.", "Formation energy: −1.635 eV per atom, from Mn's fitted energy and Cl₂'s fitted energy.", "Magnetism: antiferromagnetic, with no net moment. Spins are parallel out to 3.69 Å, and opposed in all of the Mn–Mn pairs at 6.19 Å and in none at 6.39 Å. The spins form alternating (001) layers, 5.8 Å apart. The moments within atomic spheres, whose radii are about 0.4 of each atom's shortest bond and so grow with it, are Mn ±4.50, Cl ±0.08 μB.", "This is the lowest state found from 11 collinear starts. On the structure relaxed from parallel spins, rougher runs with fewer k-points give the states these energies in meV per Mn, by the share of Mn–Mn pairs that are opposed: this order (none at 3.69 Å, all at 6.19 Å and none at 6.40 Å), −0.6; parallel, 0; 1/3 at 3.69 Å, 5/6 at 6.19 Å and 2/3 at 6.40 Å, +0.4; 2/3 at 3.69 Å, 1/3 at 6.19 Å and 1/3 at 6.40 Å, +1.6. With each relaxed and with the full k-points, this state lies 0.6 meV per Mn below parallel spins. The list leaves out further states, from +1.8 up.", "Occupations of the d shells' natural orbitals, out of 1 for each spin, with U = 1.7 eV on Mn: Mn, majority 1.00 × 5 and minority 0.10 × 2, 0.02 × 3.", "Band gap (r²SCAN+U+rVV10): 3.92 eV, indirect. The least direct gap is 4.03 eV. That is in the zone of the magnetic cell, which is twice as large as the crystal's primitive cell and folds its bands."]}, "run_times": {"this_calculation": ["The learned potential PET-OMat, first guess at the structure, which DFT may not use (3 atoms): 12 s on 4 vCPUs (AMD EPYC).", "r²SCAN+U+rVV10 single point, 13 runs (spin-polarised): from 5 s (3 atoms, 128 k-points, light settings) to 31 s (12 atoms, 32 k-points, light settings) on 4 vCPUs, summing to 3.0 min.", "r²SCAN+U+rVV10 single point (12 atoms, 64 k-points, spin-polarised, light settings): 12 s on 16 vCPUs (Intel Xeon).", "r²SCAN+U+rVV10 relaxation, 3 runs (3 atoms, spin-polarised): from 12 s (196 k-points, 2 steps) to 45 s (108 k-points, 10 steps) on 4 vCPUs, summing to 96 s.", "r²SCAN+U+rVV10 relaxation, 2 runs (spin-polarised): 8 s (3 atoms, 784 k-points, 2 steps) and 33 s (6 atoms, 392 k-points, 4 steps) on 16 vCPUs.", "r²SCAN+U+rVV10 single point with band energies (6 atoms, 392 k-points, bands at 59 k-points, spin-polarised): 5 s on 16 vCPUs (AMD EPYC).", "r²SCAN+U+rVV10 single point with band energies (6 atoms, 392 k-points, bands at 15 k-points, spin-polarised): 34 s on 4 vCPUs (Intel Xeon).", "Together these used 37 vCPU-minutes."]}}